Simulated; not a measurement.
{"formula": "LiSn(CO3)(PO4)", "space_group": "P2_1/m", "property": "band gap", "method": {"name": "HSE06, without phonons or spin–orbit coupling, but for the values that name the coupling", "program": "dft", "known_error": "In our tests on crystals other than halides to which it gave 4 to 6 eV, HSE06 missed 14 measured band gaps by 0.4 eV on average, nearly always too narrow, and 28 edges of absorption by as much, either way."}, "notes": ["The change that spin–orbit coupling makes to the gap is from HSE06 made self-consistent with it.", "Coordinates of k are in the reciprocal axes of the conventional cell."], "caution": "The crystal's structure or ground state is in some doubt; see the notes after the results.", "values": {"band_gap_eV": 5.4, "gap_type": "indirect", "valence_top_at": "zone-boundary point k = (0.5, 0.5, 0)", "conduction_bottom_at": "Γ", "least_direct_gap_eV": 5.5, "least_direct_gap_at": "Γ", "band_gap_with_spin_orbit_eV": 5.41, "least_direct_gap_with_spin_orbit_eV": 5.5}, "structure": {"cell": {"a": 5.012, "b": 6.457, "c": 8.599, "beta": 95.2}, "sites": [["Li", "2e", 0.1554, 0.25, 0.1025], ["Sn", "2e", 0.7805, 0.25, 0.6769], ["C", "2e", 0.6169, 0.25, 0.9466], ["P", "2e", 0.2577, 0.25, 0.4162], ["O", "2e", 0.1078, 0.25, 0.5614], ["O", "2e", 0.4641, 0.25, 0.8149], ["O", "2e", 0.5585, 0.25, 0.4685], ["O", "2e", 0.5327, 0.25, 0.0763], ["O", "2e", 0.8785, 0.25, 0.9238], ["O", "4f", 0.1848, 0.0654, 0.3067]], "relaxed_in": "r²SCAN", "starting_structure": "a calculated one from the Materials Project"}, "ground_state": {"method": "r²SCAN", "program": "dft", "energy_above_hull_meV_per_atom": 48, "band_gap_eV": 4.19, "band_gap_with_spin_orbit_eV": 4.2, "magnetic_order": "none"}, "notes_on_the_results": {"notes": ["The remaining notes are on the crystal's structure and ground state.", "The crystal's relaxation moved far from the starting structure.", "Learned potentials relaxed some other structures of this formula and put them higher, and DFT didn't calculate them, so one may still be lower."]}, "run_times": {"this_property": ["HSE06 single point with band energies, 2 runs (22 atoms): 17 s (18 k-points, bands at 1 k-point) and 24 s (24 k-points, bands at 4 k-points) on 16 vCPUs (Intel Xeon).", "HSE06+SOC single point with band energies (22 atoms, 18 k-points, bands at 1 k-point): 1.9 min on 16 vCPUs (Intel Xeon).", "Together these used 41 vCPU-minutes."]}}